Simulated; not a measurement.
{"material": "amorphous Si₀.₆Nb₀.₄O₂.₂ on 4H-SiC", "family": "amorphous insulators on GaN and silicon carbide", "design": {"channel": "4H-SiC", "host": "Si", "guest": "Nb", "share": 0.4, "nitrogen": 0}, "what": "one periodic stack of amorphous Si₀.₆Nb₀.₄O₂.₂ and 4H-SiC(0001), with two interfaces", "formula": "Nb12C120H24O78Si138", "method": "Quenched from the melt with the learned potential PET-MAD, and partly relaxed in r²SCAN with the channel's inner planes held. The barriers use this stack's line-up, HSE06 edges for the channel, and dielectric-dependent PBE0 edges for the vibrating glass. The channel is two mirrored halves, whose backs are capped with hydrogen and face each other across a gap.", "check_against_measurements": {"summary": "Barriers for holes were compared with 18 photoemission values from three groups, mostly of simple oxides on GaN. A change of insulator within one group's values was 0.63 eV off, against 1.03 eV for predicting no change, but among the metal oxides alone it was hardly better than predicting no change. Barriers for electrons failed the same check (1.6 eV off, no better than no change), and oxynitrides, the interface's own dipole and the other properties are unchecked.", "properties": {"barrier for holes": {"bar": "missed, with an error in a change of 0.63 eV, where 0.5 was allowed and predicting no change gives 1.03", "least_change_taken_as_resolved": "0.65 eV"}}, "failed": {"barrier for electrons": "an error in a change of 1.63 eV, against a bar of 0.50 and 1.60 for predicting no change"}}, "known_limit": "Against 12 measured cases on GaN and SiC, ten of this method's conduction edges were within about 0.8 eV, as often high as low. MgO's was about 3 eV too low, and that of an oxide of Al and Ti 1.5 eV too high. So a change in the barrier for electrons between insulators was no better than predicting none.", "caveats": ["By our own rule, a cell is partly crystallised if its cations' strongest Bragg peak is over half a perfect crystal's. Glassy ones have 0.15 to 0.4 of it, and some lie between.", "The hybrid's gaps of these glasses can miss those of real films by about 2 eV either way. Silica's is 9.9 eV against a measured 8.9 (Afanas'ev and Stesmans, 2000), and MgO's barriers on GaN are 2.3 eV for holes and 0.1 for electrons, against a measured 1.2 and 2.8 (Supardan and colleagues, 2019)."], "against_photoemission": "This very pair wasn't compared. In the check's SiO₂ on 4H-SiC, the insulator's conduction edge over the channel's valence edge is 0.13 eV above one group's measured value, and the barrier for holes is 0.88 eV above one group's measured value. This design may miss by another amount.", "quench_ps": 13.8, "partly_crystallised": false, "strongest_bragg_peak_of_the_cations": 0.328, "barriers_ev": {"electrons": -0.069, "holes": 3.598}, "r2scan_gap_at_one_k_point_ev": 1.186, "largest_force_left_ev_angstrom": 0.107, "structure_from_learned_potential": {"lattice_angstrom": [[9.228, 5.328, 0.0], [-9.228, 5.328, 0.0], [0.0, 0.0, 46.526]], "sites_fractional": [["Si", 0.9956, 0.505, 0.5889], ["Si", 0.1671, 0.8303, 0.5897], ["Si", 0.0025, 0.0045, 0.5867], ["Si", 0.1686, 0.3458, 0.5906], ["Si", 0.3375, 0.6691, 0.5876], ["Si", 0.3339, 0.1684, 0.5887], ["Si", 0.5018, 0.5018, 0.5886], ["Si", 0.6701, 0.84, 0.5878], ["Si", 0.4995, 0.0025, 0.5889], ["Si", 0.6629, 0.3316, 0.5897], ["Si", 0.8326, 0.6745, 0.5909], ["Si", 0.8348, 0.1677, 0.5888], ["C", 0.1672, 0.6661, 0.5752], ["C", 0.3311, 0.9994, 0.5756], ["C", 0.1698, 0.1755, 0.5768], ["C", 0.3358, 0.5021, 0.575], ["C", 0.5016, 0.8378, 0.5756], ["C", 0.5, 0.3344, 0.5752], ["C", 0.6668, 0.6704, 0.5758], ["C", 0.8356, 0.004, 0.5735], ["C", 0.6681, 0.1682, 0.5758], ["C", 0.8278, 0.503, 0.5768], ["C", 0.0022, 0.8349, 0.576], ["C", 0.9989, 0.3377, 0.5765], ["Si", 0.1666, 0.6665, 0.5348], ["Si", 0.3325, 0.9995, 0.535], ["Si", 0.1677, 0.1691, 0.5353], ["Si", 0.3335, 0.4997, 0.5347], ["Si", 0.5003, 0.8344, 0.5348], ["Si", 0.5001, 0.3335, 0.5348], ["Si", 0.667, 0.6672, 0.535], ["Si", 0.8334, 0.0006, 0.534], ["Si", 0.667, 0.1669, 0.535], ["Si", 0.8317, 0.5005, 0.5355], ["Si", 0.0003, 0.833, 0.5351], ["Si", 0.9999, 0.3341, 0.5353], ["C", 0.1667, 0.5, 0.5215], ["C", 0.3333, 0.8333, 0.5215], ["C", 0.1667, 1.0, 0.5215], ["C", 0.3333, 0.3333, 0.5215], ["C", 0.5, 0.6667, 0.5215], ["C", 0.5, 0.1667, 0.5215], ["C", 0.6667, 0.5, 0.5215], ["C", 0.8333, 0.8333, 0.5215], ["C", 0.6667, 1.0, 0.5215], ["C", 0.8333, 0.3333, 0.5215], ["C", 0.0, 0.6667, 0.5215], ["C", 0.0, 0.1667, 0.5215], ["Si", 0.1667, 0.5, 0.4808], ["Si", 0.3333, 0.8333, 0.4808], ["Si", 0.1667, 1.0, 0.4808], ["Si", 0.3333, 0.3333, 0.4808], ["Si", 0.5, 0.6667, 0.4808], ["Si", 0.5, 0.1667, 0.4808], ["Si", 0.6667, 0.5, 0.4808], ["Si", 0.8333, 0.8333, 0.4808], ["Si", 0.6667, 1.0, 0.4808], ["Si", 0.8333, 0.3333, 0.4808], ["Si", 0.0, 0.6667, 0.4808], ["Si", 0.0, 0.1667, 0.4808], ["C", 0.1667, 0.6667, 0.4672], ["C", 0.3333, 0.0, 0.4672], ["C", 0.1667, 0.1667, 0.4672], ["C", 0.3333, 0.5, 0.4672], ["C", 0.5, 0.8333, 0.4672], ["C", 0.5, 0.3333, 0.4672], ["C", 0.6667, 0.6667, 0.4672], ["C", 0.8333, 0.0, 0.4672], ["C", 0.6667, 0.1667, 0.4672], ["C", 0.8333, 0.5, 0.4672], ["C", 0.0, 0.8333, 0.4672], ["C", 0.0, 0.3333, 0.4672], ["Si", 0.1667, 0.6667, 0.4266], ["Si", 0.3333, 0.0, 0.4266], ["Si", 0.1667, 0.1667, 0.4266], ["Si", 0.3333, 0.5, 0.4266], ["Si", 0.5, 0.8333, 0.4266], ["Si", 0.5, 0.3333, 0.4266], ["Si", 0.6667, 0.6667, 0.4266], ["Si", 0.8333, 0.0, 0.4266], ["Si", 0.6667, 0.1667, 0.4266], ["Si", 0.8333, 0.5, 0.4266], ["Si", 0.0, 0.8333, 0.4266], ["Si", 0.0, 0.3333, 0.4266], ["C", 1.0, 0.5, 0.4132], ["C", 0.1667, 0.8333, 0.4132], ["C", 0.0, 0.0, 0.4132], ["C", 0.1667, 0.3333, 0.4132], ["C", 0.3333, 0.6667, 0.4132], ["C", 0.3333, 0.1667, 0.4132], ["C", 0.5, 0.5, 0.4132], ["C", 0.6667, 0.8333, 0.4132], ["C", 0.5, 1.0, 0.4132], ["C", 0.6667, 0.3333, 0.4132], ["C", 0.8333, 0.6667, 0.4132], ["C", 0.8333, 0.1667, 0.4132], ["Si", 1.0, 0.5, 0.3725], ["Si", 0.1667, 0.8333, 0.3725], ["Si", 0.0, 0.0, 0.3725], ["Si", 0.1667, 0.3333, 0.3725], ["Si", 0.3333, 0.6667, 0.3725], ["Si", 0.3333, 0.1667, 0.3725], ["Si", 0.5, 0.5, 0.3725], ["Si", 0.6667, 0.8333, 0.3725], ["Si", 0.5, 1.0, 0.3725], ["Si", 0.6667, 0.3333, 0.3725], ["Si", 0.8333, 0.6667, 0.3725], ["Si", 0.8333, 0.1667, 0.3725], ["C", 0.1667, 0.6667, 0.359], ["C", 0.3333, 0.0, 0.359], ["C", 0.1667, 0.1667, 0.359], ["C", 0.3333, 0.5, 0.359], ["C", 0.5, 0.8333, 0.359], ["C", 0.5, 0.3333, 0.359], ["C", 0.6667, 0.6667, 0.359], ["C", 0.8333, 0.0, 0.359], ["C", 0.6667, 0.1667, 0.359], ["C", 0.8333, 0.5, 0.359], ["C", 0.0, 0.8333, 0.359], ["C", 0.0, 0.3333, 0.359], ["H", 0.1667, 0.6667, 0.336], ["H", 0.3333, 0.0, 0.336], ["H", 0.1667, 0.1667, 0.336], ["H", 0.3333, 0.5, 0.336], ["H", 0.5, 0.8333, 0.336], ["H", 0.5, 0.3333, 0.336], ["H", 0.6667, 0.6667, 0.336], ["H", 0.8333, 0.0, 0.336], ["H", 0.6667, 0.1667, 0.336], ["H", 0.8333, 0.5, 0.336], ["H", 0.0, 0.8333, 0.336], ["H", 0.0, 0.3333, 0.336], ["Si", 0.001, 0.501, 0.9997], ["Si", 0.1644, 0.8369, 0.0002], ["Si", 0.9951, 0.9993, 0.9995], ["Si", 0.1641, 0.3365, 0.999], ["Si", 0.3398, 0.6758, 0.9973], ["Si", 0.3348, 0.1672, 0.0012], ["Si", 0.5002, 0.4922, 0.997], ["Si", 0.6684, 0.8379, 0.9991], ["Si", 0.5052, 0.0077, 0.0007], ["Si", 0.674, 0.339, 0.0017], ["Si", 0.8337, 0.6682, 0.0008], ["Si", 0.8359, 0.1716, 0.0002], ["C", 0.1698, 0.6698, 0.012], ["C", 0.3341, 0.0005, 0.0137], ["C", 0.1658, 0.1686, 0.0125], ["C", 0.3366, 0.5035, 0.0106], ["C", 0.5021, 0.8378, 0.013], ["C", 0.5026, 0.3339, 0.0141], ["C", 0.6631, 0.6655, 0.0118], ["C", 0.8325, 0.0033, 0.0139], ["C", 0.6707, 0.1711, 0.0146], ["C", 0.8381, 0.5048, 0.0147], ["C", 0.9988, 0.8357, 0.0141], ["C", 0.001, 0.3361, 0.0141], ["Si", 0.1675, 0.6671, 0.0534], ["Si", 0.3334, 0.9999, 0.0542], ["Si", 0.166, 0.167, 0.0536], ["Si", 0.3344, 0.5011, 0.0528], ["Si", 0.5003, 0.8338, 0.0537], ["Si", 0.5006, 0.334, 0.0542], ["Si", 0.6652, 0.666, 0.0532], ["Si", 0.8331, 0.0005, 0.054], ["Si", 0.6675, 0.1673, 0.0545], ["Si", 0.8344, 0.5009, 0.0545], ["Si", 0.9996, 0.8337, 0.0542], ["Si", 0.0, 0.3336, 0.0542], ["C", 0.1667, 0.5, 0.0675], ["C", 0.3333, 0.8333, 0.0675], ["C", 0.1667, 1.0, 0.0675], ["C", 0.3333, 0.3333, 0.0675], ["C", 0.5, 0.6667, 0.0675], ["C", 0.5, 0.1667, 0.0675], ["C", 0.6667, 0.5, 0.0675], ["C", 0.8333, 0.8333, 0.0675], ["C", 0.6667, 1.0, 0.0675], ["C", 0.8333, 0.3333, 0.0675], ["C", 0.0, 0.6667, 0.0675], ["C", 0.0, 0.1667, 0.0675], ["Si", 0.1667, 0.5, 0.1082], ["Si", 0.3333, 0.8333, 0.1082], ["Si", 0.1667, 1.0, 0.1082], ["Si", 0.3333, 0.3333, 0.1082], ["Si", 0.5, 0.6667, 0.1082], ["Si", 0.5, 0.1667, 0.1082], ["Si", 0.6667, 0.5, 0.1082], ["Si", 0.8333, 0.8333, 0.1082], ["Si", 0.6667, 1.0, 0.1082], ["Si", 0.8333, 0.3333, 0.1082], ["Si", 0.0, 0.6667, 0.1082], ["Si", 0.0, 0.1667, 0.1082], ["C", 0.1667, 0.6667, 0.1218], ["C", 0.3333, 0.0, 0.1218], ["C", 0.1667, 0.1667, 0.1218], ["C", 0.3333, 0.5, 0.1218], ["C", 0.5, 0.8333, 0.1218], ["C", 0.5, 0.3333, 0.1218], ["C", 0.6667, 0.6667, 0.1218], ["C", 0.8333, 0.0, 0.1218], ["C", 0.6667, 0.1667, 0.1218], ["C", 0.8333, 0.5, 0.1218], ["C", 0.0, 0.8333, 0.1218], ["C", 0.0, 0.3333, 0.1218], ["Si", 0.1667, 0.6667, 0.1624], ["Si", 0.3333, 0.0, 0.1624], ["Si", 0.1667, 0.1667, 0.1624], ["Si", 0.3333, 0.5, 0.1624], ["Si", 0.5, 0.8333, 0.1624], ["Si", 0.5, 0.3333, 0.1624], ["Si", 0.6667, 0.6667, 0.1624], ["Si", 0.8333, 0.0, 0.1624], ["Si", 0.6667, 0.1667, 0.1624], ["Si", 0.8333, 0.5, 0.1624], ["Si", 0.0, 0.8333, 0.1624], ["Si", 0.0, 0.3333, 0.1624], ["C", 1.0, 0.5, 0.1758], ["C", 0.1667, 0.8333, 0.1758], ["C", 0.0, 0.0, 0.1758], ["C", 0.1667, 0.3333, 0.1758], ["C", 0.3333, 0.6667, 0.1758], ["C", 0.3333, 0.1667, 0.1758], ["C", 0.5, 0.5, 0.1758], ["C", 0.6667, 0.8333, 0.1758], ["C", 0.5, 1.0, 0.1758], ["C", 0.6667, 0.3333, 0.1758], ["C", 0.8333, 0.6667, 0.1758], ["C", 0.8333, 0.1667, 0.1758], ["Si", 1.0, 0.5, 0.2165], ["Si", 0.1667, 0.8333, 0.2165], ["Si", 0.0, 0.0, 0.2165], ["Si", 0.1667, 0.3333, 0.2165], ["Si", 0.3333, 0.6667, 0.2165], ["Si", 0.3333, 0.1667, 0.2165], ["Si", 0.5, 0.5, 0.2165], ["Si", 0.6667, 0.8333, 0.2165], ["Si", 0.5, 1.0, 0.2165], ["Si", 0.6667, 0.3333, 0.2165], ["Si", 0.8333, 0.6667, 0.2165], ["Si", 0.8333, 0.1667, 0.2165], ["C", 0.1667, 0.6667, 0.23], ["C", 0.3333, 0.0, 0.23], ["C", 0.1667, 0.1667, 0.23], ["C", 0.3333, 0.5, 0.23], ["C", 0.5, 0.8333, 0.23], ["C", 0.5, 0.3333, 0.23], ["C", 0.6667, 0.6667, 0.23], ["C", 0.8333, 0.0, 0.23], ["C", 0.6667, 0.1667, 0.23], ["C", 0.8333, 0.5, 0.23], ["C", 0.0, 0.8333, 0.23], ["C", 0.0, 0.3333, 0.23], ["H", 0.1667, 0.6667, 0.253], ["H", 0.3333, 0.0, 0.253], ["H", 0.1667, 0.1667, 0.253], ["H", 0.3333, 0.5, 0.253], ["H", 0.5, 0.8333, 0.253], ["H", 0.5, 0.3333, 0.253], ["H", 0.6667, 0.6667, 0.253], ["H", 0.8333, 0.0, 0.253], ["H", 0.6667, 0.1667, 0.253], ["H", 0.8333, 0.5, 0.253], ["H", 0.0, 0.8333, 0.253], ["H", 0.0, 0.3333, 0.253], ["Nb", 0.1351, 0.0312, 0.7829], ["O", 0.9867, 0.6998, 0.6688], ["O", 0.7557, 0.042, 0.7607], ["O", 0.162, 0.8051, 0.6249], ["O", 0.1746, 0.1011, 0.8215], ["Nb", 0.8468, 0.768, 0.6667], ["O", 0.0508, 0.3612, 0.8919], ["O", 0.1544, 0.8472, 0.9659], ["O", 0.8183, 0.8609, 0.9096], ["Si", 0.4718, 0.2595, 0.6944], ["O", 0.431, 0.7306, 0.9023], ["O", 0.3762, 0.3505, 0.8402], ["O", 0.8631, 0.7847, 0.7079], ["O", 0.9224, 0.3826, 0.8451], ["Si", 0.2624, 0.2809, 0.7342], ["O", 0.6194, 0.878, 0.8621], ["O", 0.1112, 0.3021, 0.84], ["O", 0.001, 0.0887, 0.7793], ["O", 0.1679, 0.5976, 0.6624], ["O", 0.2494, 0.9306, 0.7992], ["O", 0.6308, 0.6647, 0.7501], ["O", 0.361, 0.5133, 0.6674], ["O", 0.6352, 0.3018, 0.6248], ["Si", 0.509, 0.5169, 0.6581], ["O", 0.1684, 0.1505, 0.8757], ["O", 0.8381, 0.1826, 0.9645], ["O", 0.969, 0.6629, 0.8311], ["O", 0.9857, 0.524, 0.6236], ["Si", 0.987, 0.2913, 0.8619], ["Nb", 0.975, 0.4935, 0.812], ["Si", 0.5066, 0.5213, 0.7666], ["Si", 0.1475, 0.8516, 0.9313], ["O", 0.5285, 0.0378, 0.966], ["Si", 0.7641, 0.9872, 0.8454], ["O", 0.1809, 0.5534, 0.9249], ["Si", 0.8446, 0.0047, 0.635], ["O", 0.4924, 0.4509, 0.9619], ["O", 0.8638, 0.9575, 0.667], ["Nb", 0.6847, 0.3352, 0.756], ["O", 0.1756, 0.6332, 0.8001], ["Nb", 0.8384, 0.5422, 0.9353], ["O", 0.495, 0.0184, 0.6241], ["Nb", 0.3178, 0.8164, 0.8105], ["O", 0.698, 0.0521, 0.9189], ["O", 0.1742, 0.385, 0.6254], ["Nb", 0.8246, 0.7151, 0.8291], ["O", 0.3506, 0.6659, 0.6223], ["Nb", 0.6571, 0.1778, 0.9387], ["O", 0.5382, 0.4028, 0.6748], ["Si", 0.4693, 0.519, 0.8322], ["Si", 0.4295, 0.2975, 0.9431], ["O", 0.8525, 0.8997, 0.8393], ["O", 0.3677, 0.445, 0.7451], ["O", 0.4674, 0.1397, 0.672], ["O", 0.8086, 0.7259, 0.7915], ["Nb", 0.9451, 0.2216, 0.7583], ["Si", 0.2569, 0.5348, 0.645], ["O", 0.6939, 0.3494, 0.9668], ["Si", 0.2086, 0.2256, 0.8448], ["O", 0.2694, 0.1722, 0.7586], ["O", 0.8414, 0.3531, 0.9228], ["Nb", 0.8246, 0.9743, 0.9362], ["Si", 0.0751, 0.6604, 0.6457], ["O", 0.5227, 0.2356, 0.925], ["O", 0.351, 0.1646, 0.6239], ["O", 0.9945, 0.492, 0.9647], ["O", 0.0288, 0.8608, 0.7595], ["O", 0.3423, 0.1689, 0.9665], ["O", 0.2893, 0.8419, 0.9216], ["O", 0.8418, 0.1493, 0.6244], ["O", 0.6938, 0.8676, 0.6226], ["O", 0.7244, 0.0448, 0.8163], ["O", 0.0066, 0.3523, 0.788], ["O", 0.8346, 0.6996, 0.6257], ["O", 0.647, 0.6675, 0.6685], ["O", 0.9694, 0.9851, 0.9653], ["O", 0.8602, 0.1253, 0.8649], ["O", 0.7077, 0.5227, 0.9115], ["O", 0.3574, 0.8166, 0.8505], ["O", 0.5061, 0.4991, 0.6236], ["O", 0.5656, 0.4082, 0.7709], ["Si", 0.4544, 0.7585, 0.8683], ["O", 0.4884, 0.8802, 0.7882], ["O", 0.1467, 0.3454, 0.9643], ["Si", 0.6451, 0.0304, 0.7857], ["O", 0.5735, 0.273, 0.7213], ["O", 0.3635, 0.7062, 0.9623], ["O", 0.4611, 0.5522, 0.7981], ["O", 0.6764, 0.8522, 0.9643], ["Nb", 0.0341, 0.367, 0.9339], ["Si", 0.3213, 0.7119, 0.9287], ["O", 0.8159, 0.4443, 0.7915], ["O", 0.0203, 0.1571, 0.9222], ["O", 0.8276, 0.6557, 0.9661], ["Si", 0.4896, 0.1573, 0.6376], ["O", 0.308, 0.288, 0.9209], ["O", 0.0987, 0.2553, 0.7318], ["O", 0.8192, 0.5479, 0.7409], ["O", 0.6113, 0.1616, 0.7787], ["O", 0.6389, 0.5729, 0.8402], ["O", 0.8427, 0.3065, 0.7416], ["Nb", 0.8343, 0.7207, 0.7462], ["O", 0.3164, 0.2356, 0.7055], ["Si", 0.1602, 0.145, 0.9104], ["O", 0.4168, 0.6114, 0.8509], ["O", 0.0072, 0.7056, 0.9195], ["O", 0.1546, 0.9958, 0.919], ["O", 0.9895, 0.0104, 0.6214]]}, "structure_after_r2scan": {"lattice_angstrom": [[9.228, 5.328, 0.0], [-9.228, 5.328, 0.0], [0.0, 0.0, 46.526]], "sites_fractional": [["Si", 0.9952, 0.5028, 0.5889], ["Si", 0.1667, 0.8284, 0.5897], ["Si", 0.002, 0.0024, 0.5871], ["Si", 0.1677, 0.3435, 0.5904], ["Si", 0.3371, 0.667, 0.5876], ["Si", 0.3333, 0.166, 0.5887], ["Si", 0.5007, 0.4985, 0.5889], ["Si", 0.6687, 0.8371, 0.5878], ["Si", 0.4989, 0.9999, 0.5884], ["Si", 0.6623, 0.3292, 0.5897], ["Si", 0.8319, 0.672, 0.591], ["Si", 0.834, 0.1649, 0.5891], ["C", 0.167, 0.6644, 0.5752], ["C", 0.3304, 0.9974, 0.5755], ["C", 0.169, 0.1732, 0.577], ["C", 0.3356, 0.5002, 0.575], ["C", 0.501, 0.8355, 0.5755], ["C", 0.4994, 0.3325, 0.5753], ["C", 0.6656, 0.6677, 0.5761], ["C", 0.835, 0.0016, 0.5737], ["C", 0.6681, 0.1663, 0.5757], ["C", 0.8275, 0.5009, 0.5769], ["C", 0.0018, 0.8335, 0.5762], ["C", 0.9979, 0.3353, 0.5767], ["Si", 0.1666, 0.6662, 0.5348], ["Si", 0.3323, 0.9989, 0.5349], ["Si", 0.1676, 0.1687, 0.5353], ["Si", 0.3335, 0.4994, 0.5348], ["Si", 0.5002, 0.8339, 0.5347], ["Si", 0.5, 0.3332, 0.5349], ["Si", 0.6666, 0.6666, 0.5351], ["Si", 0.8333, 0.0003, 0.5341], ["Si", 0.6673, 0.1667, 0.535], ["Si", 0.8314, 0.5, 0.5355], ["Si", 0.0002, 0.8327, 0.5352], ["Si", 0.9995, 0.3335, 0.5353], ["C", 0.1667, 0.5, 0.5215], ["C", 0.3333, 0.8333, 0.5215], ["C", 0.1667, 1.0, 0.5215], ["C", 0.3333, 0.3333, 0.5215], ["C", 0.5, 0.6667, 0.5215], ["C", 0.5, 0.1667, 0.5215], ["C", 0.6667, 0.5, 0.5215], ["C", 0.8333, 0.8333, 0.5215], ["C", 0.6667, 1.0, 0.5215], ["C", 0.8333, 0.3333, 0.5215], ["C", 0.0, 0.6667, 0.5215], ["C", 0.0, 0.1667, 0.5215], ["Si", 0.1667, 0.5, 0.4808], ["Si", 0.3333, 0.8333, 0.4808], ["Si", 0.1667, 1.0, 0.4808], ["Si", 0.3333, 0.3333, 0.4808], ["Si", 0.5, 0.6667, 0.4808], ["Si", 0.5, 0.1667, 0.4808], ["Si", 0.6667, 0.5, 0.4808], ["Si", 0.8333, 0.8333, 0.4808], ["Si", 0.6667, 1.0, 0.4808], ["Si", 0.8333, 0.3333, 0.4808], ["Si", 0.0, 0.6667, 0.4808], ["Si", 0.0, 0.1667, 0.4808], ["C", 0.1667, 0.6667, 0.4672], ["C", 0.3333, 0.0, 0.4672], ["C", 0.1667, 0.1667, 0.4672], ["C", 0.3333, 0.5, 0.4672], ["C", 0.5, 0.8333, 0.4672], ["C", 0.5, 0.3333, 0.4672], ["C", 0.6667, 0.6667, 0.4672], ["C", 0.8333, 0.0, 0.4672], ["C", 0.6667, 0.1667, 0.4672], ["C", 0.8333, 0.5, 0.4672], ["C", 0.0, 0.8333, 0.4672], ["C", 0.0, 0.3333, 0.4672], ["Si", 0.1667, 0.6667, 0.4266], ["Si", 0.3333, 0.0, 0.4266], ["Si", 0.1667, 0.1667, 0.4266], ["Si", 0.3333, 0.5, 0.4266], ["Si", 0.5, 0.8333, 0.4266], ["Si", 0.5, 0.3333, 0.4266], ["Si", 0.6667, 0.6667, 0.4266], ["Si", 0.8333, 0.0, 0.4266], ["Si", 0.6667, 0.1667, 0.4266], ["Si", 0.8333, 0.5, 0.4266], ["Si", 0.0, 0.8333, 0.4266], ["Si", 0.0, 0.3333, 0.4266], ["C", 1.0, 0.5, 0.4132], ["C", 0.1667, 0.8333, 0.4132], ["C", 0.0, 0.0, 0.4132], ["C", 0.1667, 0.3333, 0.4132], ["C", 0.3333, 0.6667, 0.4132], ["C", 0.3333, 0.1667, 0.4132], ["C", 0.5, 0.5, 0.4132], ["C", 0.6667, 0.8333, 0.4132], ["C", 0.5, 1.0, 0.4132], ["C", 0.6667, 0.3333, 0.4132], ["C", 0.8333, 0.6667, 0.4132], ["C", 0.8333, 0.1667, 0.4132], ["Si", 1.0, 0.5, 0.3725], ["Si", 0.1667, 0.8333, 0.3725], ["Si", 0.0, 0.0, 0.3725], ["Si", 0.1667, 0.3333, 0.3725], ["Si", 0.3333, 0.6667, 0.3725], ["Si", 0.3333, 0.1667, 0.3725], ["Si", 0.5, 0.5, 0.3725], ["Si", 0.6667, 0.8333, 0.3725], ["Si", 0.5, 1.0, 0.3725], ["Si", 0.6667, 0.3333, 0.3725], ["Si", 0.8333, 0.6667, 0.3725], ["Si", 0.8333, 0.1667, 0.3725], ["C", 0.1667, 0.6667, 0.359], ["C", 0.3333, 0.0, 0.359], ["C", 0.1667, 0.1667, 0.359], ["C", 0.3333, 0.5, 0.359], ["C", 0.5, 0.8333, 0.359], ["C", 0.5, 0.3333, 0.359], ["C", 0.6667, 0.6667, 0.359], ["C", 0.8333, 0.0, 0.359], ["C", 0.6667, 0.1667, 0.359], ["C", 0.8333, 0.5, 0.359], ["C", 0.0, 0.8333, 0.359], ["C", 0.0, 0.3333, 0.359], ["H", 0.1667, 0.6667, 0.336], ["H", 0.3333, 0.0, 0.336], ["H", 0.1667, 0.1667, 0.336], ["H", 0.3333, 0.5, 0.336], ["H", 0.5, 0.8333, 0.336], ["H", 0.5, 0.3333, 0.336], ["H", 0.6667, 0.6667, 0.336], ["H", 0.8333, 0.0, 0.336], ["H", 0.6667, 0.1667, 0.336], ["H", 0.8333, 0.5, 0.336], ["H", 0.0, 0.8333, 0.336], ["H", 0.0, 0.3333, 0.336], ["Si", 0.0003, 0.4978, 0.9999], ["Si", 0.1639, 0.8328, 0.0006], ["Si", 0.9941, 0.9955, 0.9999], ["Si", 0.1629, 0.3328, 0.9995], ["Si", 0.3374, 0.6706, 0.998], ["Si", 0.333, 0.1641, 0.0014], ["Si", 0.4987, 0.4889, 0.9972], ["Si", 0.6667, 0.834, 0.9995], ["Si", 0.5035, 0.0042, 0.0009], ["Si", 0.6724, 0.3354, 0.0018], ["Si", 0.8329, 0.6646, 0.0009], ["Si", 0.835, 0.1683, 0.0005], ["C", 0.1687, 0.6664, 0.0123], ["C", 0.3328, 0.9978, 0.0137], ["C", 0.1646, 0.1655, 0.0126], ["C", 0.3354, 0.5001, 0.0108], ["C", 0.5005, 0.8344, 0.0129], ["C", 0.5015, 0.3308, 0.014], ["C", 0.6625, 0.6625, 0.0118], ["C", 0.8315, 0.0001, 0.0139], ["C", 0.6695, 0.168, 0.0145], ["C", 0.8368, 0.5014, 0.0146], ["C", 0.9985, 0.8323, 0.0141], ["C", 0.0001, 0.3331, 0.0142], ["Si", 0.1671, 0.6663, 0.0535], ["Si", 0.3332, 0.9994, 0.0542], ["Si", 0.1656, 0.1663, 0.0537], ["Si", 0.3342, 0.5002, 0.0529], ["Si", 0.4999, 0.8333, 0.0537], ["Si", 0.5005, 0.3334, 0.0542], ["Si", 0.665, 0.6652, 0.0533], ["Si", 0.8329, 0.0001, 0.0541], ["Si", 0.6674, 0.1668, 0.0545], ["Si", 0.8343, 0.5003, 0.0545], ["Si", 0.9995, 0.8331, 0.0542], ["Si", 0.9998, 0.3331, 0.0543], ["C", 0.1667, 0.5, 0.0675], ["C", 0.3333, 0.8333, 0.0675], ["C", 0.1667, 1.0, 0.0675], ["C", 0.3333, 0.3333, 0.0675], ["C", 0.5, 0.6667, 0.0675], ["C", 0.5, 0.1667, 0.0675], ["C", 0.6667, 0.5, 0.0675], ["C", 0.8333, 0.8333, 0.0675], ["C", 0.6667, 1.0, 0.0675], ["C", 0.8333, 0.3333, 0.0675], ["C", 0.0, 0.6667, 0.0675], ["C", 0.0, 0.1667, 0.0675], ["Si", 0.1667, 0.5, 0.1082], ["Si", 0.3333, 0.8333, 0.1082], ["Si", 0.1667, 1.0, 0.1082], ["Si", 0.3333, 0.3333, 0.1082], ["Si", 0.5, 0.6667, 0.1082], ["Si", 0.5, 0.1667, 0.1082], ["Si", 0.6667, 0.5, 0.1082], ["Si", 0.8333, 0.8333, 0.1082], ["Si", 0.6667, 1.0, 0.1082], ["Si", 0.8333, 0.3333, 0.1082], ["Si", 0.0, 0.6667, 0.1082], ["Si", 0.0, 0.1667, 0.1082], ["C", 0.1667, 0.6667, 0.1218], ["C", 0.3333, 0.0, 0.1218], ["C", 0.1667, 0.1667, 0.1218], ["C", 0.3333, 0.5, 0.1218], ["C", 0.5, 0.8333, 0.1218], ["C", 0.5, 0.3333, 0.1218], ["C", 0.6667, 0.6667, 0.1218], ["C", 0.8333, 0.0, 0.1218], ["C", 0.6667, 0.1667, 0.1218], ["C", 0.8333, 0.5, 0.1218], ["C", 0.0, 0.8333, 0.1218], ["C", 0.0, 0.3333, 0.1218], ["Si", 0.1667, 0.6667, 0.1624], ["Si", 0.3333, 0.0, 0.1624], ["Si", 0.1667, 0.1667, 0.1624], ["Si", 0.3333, 0.5, 0.1624], ["Si", 0.5, 0.8333, 0.1624], ["Si", 0.5, 0.3333, 0.1624], ["Si", 0.6667, 0.6667, 0.1624], ["Si", 0.8333, 0.0, 0.1624], ["Si", 0.6667, 0.1667, 0.1624], ["Si", 0.8333, 0.5, 0.1624], ["Si", 0.0, 0.8333, 0.1624], ["Si", 0.0, 0.3333, 0.1624], ["C", 1.0, 0.5, 0.1758], ["C", 0.1667, 0.8333, 0.1758], ["C", 0.0, 0.0, 0.1758], ["C", 0.1667, 0.3333, 0.1758], ["C", 0.3333, 0.6667, 0.1758], ["C", 0.3333, 0.1667, 0.1758], ["C", 0.5, 0.5, 0.1758], ["C", 0.6667, 0.8333, 0.1758], ["C", 0.5, 1.0, 0.1758], ["C", 0.6667, 0.3333, 0.1758], ["C", 0.8333, 0.6667, 0.1758], ["C", 0.8333, 0.1667, 0.1758], ["Si", 1.0, 0.5, 0.2165], ["Si", 0.1667, 0.8333, 0.2165], ["Si", 0.0, 0.0, 0.2165], ["Si", 0.1667, 0.3333, 0.2165], ["Si", 0.3333, 0.6667, 0.2165], ["Si", 0.3333, 0.1667, 0.2165], ["Si", 0.5, 0.5, 0.2165], ["Si", 0.6667, 0.8333, 0.2165], ["Si", 0.5, 1.0, 0.2165], ["Si", 0.6667, 0.3333, 0.2165], ["Si", 0.8333, 0.6667, 0.2165], ["Si", 0.8333, 0.1667, 0.2165], ["C", 0.1667, 0.6667, 0.23], ["C", 0.3333, 0.0, 0.23], ["C", 0.1667, 0.1667, 0.23], ["C", 0.3333, 0.5, 0.23], ["C", 0.5, 0.8333, 0.23], ["C", 0.5, 0.3333, 0.23], ["C", 0.6667, 0.6667, 0.23], ["C", 0.8333, 0.0, 0.23], ["C", 0.6667, 0.1667, 0.23], ["C", 0.8333, 0.5, 0.23], ["C", 0.0, 0.8333, 0.23], ["C", 0.0, 0.3333, 0.23], ["H", 0.1667, 0.6667, 0.253], ["H", 0.3333, 0.0, 0.253], ["H", 0.1667, 0.1667, 0.253], ["H", 0.3333, 0.5, 0.253], ["H", 0.5, 0.8333, 0.253], ["H", 0.5, 0.3333, 0.253], ["H", 0.6667, 0.6667, 0.253], ["H", 0.8333, 0.0, 0.253], ["H", 0.6667, 0.1667, 0.253], ["H", 0.8333, 0.5, 0.253], ["H", 0.0, 0.8333, 0.253], ["H", 0.0, 0.3333, 0.253], ["Nb", 0.1182, 0.9869, 0.784], ["O", 0.987, 0.6943, 0.669], ["O", 0.7401, 0.9965, 0.7618], ["O", 0.1623, 0.8025, 0.625], ["O", 0.1597, 0.0624, 0.8222], ["Nb", 0.8449, 0.7589, 0.667], ["O", 0.0329, 0.3372, 0.8913], ["O", 0.1545, 0.8355, 0.966], ["O", 0.8151, 0.8497, 0.9109], ["Si", 0.4634, 0.241, 0.6945], ["O", 0.4286, 0.7081, 0.9036], ["O", 0.3633, 0.3116, 0.8396], ["O", 0.8528, 0.7596, 0.7087], ["O", 0.8947, 0.3271, 0.8438], ["Si", 0.2471, 0.2376, 0.7353], ["O", 0.6124, 0.8299, 0.8615], ["O", 0.0984, 0.2676, 0.8401], ["O", 0.9865, 0.045, 0.7792], ["O", 0.168, 0.5945, 0.6624], ["O", 0.2297, 0.8803, 0.8016], ["O", 0.6136, 0.6189, 0.7505], ["O", 0.3586, 0.5082, 0.6675], ["O", 0.6341, 0.2976, 0.6249], ["Si", 0.5039, 0.5059, 0.6585], ["O", 0.1588, 0.1238, 0.8765], ["O", 0.8382, 0.1781, 0.9644], ["O", 0.9493, 0.6123, 0.8314], ["O", 0.9847, 0.5211, 0.6236], ["Si", 0.9727, 0.2521, 0.8625], ["Nb", 0.9602, 0.4489, 0.8126], ["Si", 0.4933, 0.4784, 0.7685], ["Si", 0.1467, 0.8383, 0.9317], ["O", 0.5262, 0.0323, 0.9659], ["Si", 0.7563, 0.9462, 0.8456], ["O", 0.1756, 0.5353, 0.9236], ["Si", 0.8422, 0.9985, 0.6353], ["O", 0.4897, 0.4454, 0.9619], ["O", 0.8587, 0.9473, 0.6674], ["Nb", 0.6699, 0.2935, 0.7566], ["O", 0.1652, 0.5836, 0.8033], ["Nb", 0.8354, 0.5341, 0.9358], ["O", 0.4948, 0.0133, 0.6236], ["Nb", 0.3055, 0.7716, 0.812], ["O", 0.6975, 0.0467, 0.9191], ["O", 0.1731, 0.3822, 0.6253], ["Nb", 0.809, 0.6712, 0.8296], ["O", 0.3514, 0.6628, 0.6225], ["Nb", 0.654, 0.1717, 0.9389], ["O", 0.5251, 0.39, 0.6767], ["Si", 0.4561, 0.482, 0.8337], ["Si", 0.4266, 0.2923, 0.9432], ["O", 0.845, 0.8606, 0.8378], ["O", 0.3496, 0.3983, 0.7482], ["O", 0.4671, 0.1297, 0.6713], ["O", 0.7841, 0.6714, 0.7922], ["Nb", 0.9279, 0.1771, 0.758], ["Si", 0.2567, 0.5314, 0.6448], ["O", 0.693, 0.3433, 0.9668], ["Si", 0.1953, 0.1901, 0.845], ["O", 0.2511, 0.1214, 0.7582], ["O", 0.8384, 0.3464, 0.923], ["Nb", 0.8204, 0.9647, 0.9371], ["Si", 0.0756, 0.6572, 0.6455], ["O", 0.5198, 0.2294, 0.9253], ["O", 0.35, 0.1596, 0.6238], ["O", 0.9943, 0.4853, 0.9647], ["O", 0.0088, 0.8116, 0.7621], ["O", 0.3385, 0.1646, 0.9666], ["O", 0.2851, 0.8237, 0.9212], ["O", 0.8397, 0.1437, 0.6249], ["O", 0.6917, 0.8625, 0.6227], ["O", 0.7118, 0.006, 0.8173], ["O", 0.99, 0.3058, 0.7873], ["O", 0.8344, 0.6958, 0.6261], ["O", 0.6452, 0.6547, 0.6686], ["O", 0.9663, 0.9774, 0.9656], ["O", 0.8543, 0.0826, 0.8654], ["O", 0.7032, 0.5134, 0.9121], ["O", 0.3517, 0.7826, 0.8516], ["O", 0.5032, 0.4893, 0.6241], ["O", 0.552, 0.3657, 0.7733], ["Si", 0.4464, 0.7216, 0.8695], ["O", 0.4748, 0.8376, 0.7894], ["O", 0.1438, 0.3373, 0.9644], ["Si", 0.6312, 0.9884, 0.7867], ["O", 0.5609, 0.2468, 0.7217], ["O", 0.3564, 0.6912, 0.9626], ["O", 0.4532, 0.5192, 0.7997], ["O", 0.6714, 0.8447, 0.9645], ["Nb", 0.0271, 0.353, 0.9346], ["Si", 0.3156, 0.6933, 0.9292], ["O", 0.8068, 0.4019, 0.7902], ["O", 0.0192, 0.146, 0.9228], ["O", 0.8269, 0.6497, 0.9662], ["Si", 0.4889, 0.1515, 0.637], ["O", 0.3054, 0.2791, 0.9203], ["O", 0.0842, 0.2124, 0.7321], ["O", 0.8015, 0.5083, 0.7407], ["O", 0.5966, 0.1188, 0.7791], ["O", 0.6247, 0.5362, 0.8425], ["O", 0.8231, 0.2605, 0.7414], ["Nb", 0.8174, 0.6808, 0.7461], ["O", 0.3038, 0.2038, 0.7056], ["Si", 0.1577, 0.1316, 0.9114], ["O", 0.3982, 0.5687, 0.853], ["O", 0.0049, 0.6959, 0.9193], ["O", 0.1577, 0.9861, 0.9205], ["O", 0.9886, 0.0075, 0.6219]]}, "definitions": "The barrier for holes is the channel's valence edge less the insulator's, and that for electrons is the insulator's conduction edge less the channel's. By our own rule, the glass's valence edge passes over one filled level for every 20 anions, which in oxides usually puts it 0.2 to 0.7 eV under the highest, and with nitrogen can put it further. Its conduction edge passes over up to as many empty levels that are spread over fewer than ten atoms.", "run_times": ["r²SCAN and HSE06 on the channel's crystal (8 atoms): 8 s on 16 vCPUs (Intel Xeon).", "melt, quench and vibrations of the glass with PET-MAD, 6 runs (112 atoms): 2,250 to 2,415 s each on 4 vCPUs (AMD EPYC).", "r²SCAN relaxation of the glass in the DFT code, 6 runs (112 atoms): 151 to 645 s each on 16 vCPUs (AMD EPYC, Intel Xeon).", "levels of the glass in the DFT code, once with HSE06 and twice with dielectric-dependent PBE0, 6 runs (112 atoms): 336 to 1,456 s each on 16 vCPUs (AMD EPYC, Intel Xeon).", "melt and quench of the insulator on the channel with PET-MAD, 10 runs (276 atoms): 1,371 to 2,962 s each on 16 vCPUs (AMD EPYC).", "r²SCAN relaxation of the stack in the DFT code, 10 runs (372 atoms): 212 to 426 s each on 16 vCPUs (Intel Xeon)."]}